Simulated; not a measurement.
{"series": "The ions of Ti(NH2)3X, in the gas", "what_changes": "the ligand X", "about": "These values are gathered from the members' own records, and the series may have further members that aren't given here. A pair of members is compared in the methods that have both. The methods disagree on it if two put it in opposite orders, each by more than any stated margin, and it's otherwise too close to tell if one is within that margin. Signs are counted likewise. A percentage is null where the mean size is within the margin. Agreement between methods doesn't show that they're right.", "quantities": [{"quantity": "the vertical ionisation energy, in eV", "methods_and_checks": ["Single points in PySCF, in a triple-zeta basis with diffuse functions (quadruple zeta for CCSD(T)), on ωB97X-D3(BJ) structures, with a shared spin–orbit shift and, unless the value is vertical, zero-point energy. A member may never have been made. The check that follows covers only the members that are marked as within it. On 24 measured vertical ionisation energies of transition metals' compounds (d⁰ and d¹⁰ halides and oxides, metallocenes and two carbonyls), ωB97M-V is off by a mean of 0.22 eV (2.3%), which passes the limit of 5% that was set beforehand, as do its trends."], "members": [{"member": "TiCp(NH2)3 (X = Cp)", "ωB97M-V": 8.38, "PBE0-D3(BJ)": 8.06, "r²SCAN-D4": 7.9, "B2GP-PLYP-D3(BJ)": 8.31}, {"member": "TiCl(NH2)3 (X = Cl)", "ωB97M-V": 9.71, "PBE0-D3(BJ)": 9.34, "r²SCAN-D4": 9.1, "B2GP-PLYP-D3(BJ)": 9.62, "CCSD(T)": 9.7}, {"member": "Ti(NH2)4 (X = NH2, amido)", "note": "In the reference determinant of B2GP-PLYP-D3(BJ), Ti(NH2)4⁺ at the neutral's structure is a mixture of spins (⟨S²⟩ is 0.91, against 0.75 for a pure doublet), which makes B2GP-PLYP-D3(BJ) less sure.", "ωB97M-V": 9.01, "PBE0-D3(BJ)": 8.63, "r²SCAN-D4": 8.33, "B2GP-PLYP-D3(BJ)": 8.93, "CCSD(T)": 9.0}, {"member": "Ti(NH2)3(NMe2) (X = NMe2, dimethylamido)", "ωB97M-V": 8.14, "PBE0-D3(BJ)": 7.97, "r²SCAN-D4": 7.78, "B2GP-PLYP-D3(BJ)": 8.16, "CCSD(T)": 8.26}], "agreement": {"margin": 0.05, "all methods": {"on_each_member's_sign": {"agree": 4, "disagree": 0}, "on_each_pair's_order": {"agree": 6, "disagree": 0}}, "PBE0-D3(BJ) against ωB97M-V": {"on_each_member's_sign": {"agree": 4, "disagree": 0}, "on_each_pair's_order": {"agree": 6, "disagree": 0}, "mean_difference": -0.31, "mean_absolute_difference_as_percent_of_the_mean_size": 3.5, "mean_absolute_difference_in_changes_between_members_as_percent_of_their_mean_size": 12.7}, "r²SCAN-D4 against ωB97M-V": {"on_each_member's_sign": {"agree": 4, "disagree": 0}, "on_each_pair's_order": {"agree": 6, "disagree": 0}, "mean_difference": -0.533, "mean_absolute_difference_as_percent_of_the_mean_size": 6.0, "mean_absolute_difference_in_changes_between_members_as_percent_of_their_mean_size": 20.4}, "B2GP-PLYP-D3(BJ) against ωB97M-V": {"on_each_member's_sign": {"agree": 4, "disagree": 0}, "on_each_pair's_order": {"agree": 6, "disagree": 0}, "mean_difference": -0.055, "mean_absolute_difference_as_percent_of_the_mean_size": 0.7, "mean_absolute_difference_in_changes_between_members_as_percent_of_their_mean_size": 6.4}, "CCSD(T) against ωB97M-V": {"on_each_member's_sign": {"agree": 3, "disagree": 0}, "on_each_pair's_order": {"agree": 3, "disagree": 0}, "mean_difference": 0.0333, "mean_absolute_difference_as_percent_of_the_mean_size": 0.5, "mean_absolute_difference_in_changes_between_members_as_percent_of_their_mean_size": 8.3}}}, {"quantity": "the adiabatic ionisation energy, in eV", "methods_and_checks": ["Single points in PySCF, in a triple-zeta basis with diffuse functions (quadruple zeta for CCSD(T)), on ωB97X-D3(BJ) structures, with a shared spin–orbit shift and, unless the value is vertical, zero-point energy. A member may never have been made. Each ion has the lowest form that any start reached. Other isomers weren't searched for, and may lie lower. The check that follows covers only the members that are marked as within it. On 23 measured adiabatic ionisation energies of transition metals' compounds (small oxides, carbonyls, Cp compounds and three monofluorides), ωB97M-V is off by a mean of 0.22 eV (2.9%), which passes the limit of 5% that was set beforehand, as do its trends."], "members": [{"member": "TiCp(NH2)3 (X = Cp)", "note": "TiCp(NH2)3⁺ has 1 new C–N contact at a bonding distance (1.49 Å). So this value isn't comparable with an intact ion's. The methods disagree on the form of TiCp(NH2)3⁺: another is lower in PBE0-D3(BJ), r²SCAN-D4 and B2GP-PLYP-D3(BJ), by up to 0.51 eV.", "ωB97M-V": 7.62, "PBE0-D3(BJ)": 7.57, "r²SCAN-D4": 7.76, "B2GP-PLYP-D3(BJ)": 8.06}, {"member": "TiCl(NH2)3 (X = Cl)", "ωB97M-V": 8.69, "PBE0-D3(BJ)": 8.5, "r²SCAN-D4": 8.37, "B2GP-PLYP-D3(BJ)": 8.6, "CCSD(T)": 8.69}, {"member": "Ti(NH2)4 (X = NH2, amido)", "ωB97M-V": 8.12, "PBE0-D3(BJ)": 7.9, "r²SCAN-D4": 7.77, "B2GP-PLYP-D3(BJ)": 8.03, "CCSD(T)": 8.14}, {"member": "Ti(NH2)3(NMe2) (X = NMe2, dimethylamido)", "ωB97M-V": 7.16, "PBE0-D3(BJ)": 7.01, "r²SCAN-D4": 6.91, "B2GP-PLYP-D3(BJ)": 7.17, "CCSD(T)": 7.29}], "agreement": {"margin": 0.05, "all methods": {"on_each_member's_sign": {"agree": 4, "disagree": 0}, "on_each_pair's_order": {"agree": 5, "disagree": 0, "too_close_to_tell": 1}}, "PBE0-D3(BJ) against ωB97M-V": {"on_each_member's_sign": {"agree": 4, "disagree": 0}, "on_each_pair's_order": {"agree": 6, "disagree": 0}, "mean_difference": -0.152, "mean_absolute_difference_as_percent_of_the_mean_size": 1.9, "mean_absolute_difference_in_changes_between_members_as_percent_of_their_mean_size": 10.8}, "r²SCAN-D4 against ωB97M-V": {"on_each_member's_sign": {"agree": 4, "disagree": 0}, "on_each_pair's_order": {"agree": 5, "disagree": 0, "too_close_to_tell": 1}, "mean_difference": -0.195, "mean_absolute_difference_as_percent_of_the_mean_size": 3.4, "mean_absolute_difference_in_changes_between_members_as_percent_of_their_mean_size": 30.3}, "B2GP-PLYP-D3(BJ) against ωB97M-V": {"on_each_member's_sign": {"agree": 4, "disagree": 0}, "on_each_pair's_order": {"agree": 5, "disagree": 0, "too_close_to_tell": 1}, "mean_difference": 0.0675, "mean_absolute_difference_as_percent_of_the_mean_size": 2.0, "mean_absolute_difference_in_changes_between_members_as_percent_of_their_mean_size": 33.2}, "CCSD(T) against ωB97M-V": {"on_each_member's_sign": {"agree": 3, "disagree": 0}, "on_each_pair's_order": {"agree": 3, "disagree": 0}, "mean_difference": 0.05, "mean_absolute_difference_as_percent_of_the_mean_size": 0.6, "mean_absolute_difference_in_changes_between_members_as_percent_of_their_mean_size": 8.5}}}, {"quantity": "the adiabatic electron affinity, in eV", "methods_and_checks": ["Single points in PySCF, in a triple-zeta basis with diffuse functions (quadruple zeta for CCSD(T)), on ωB97X-D3(BJ) structures, with a shared spin–orbit shift and, unless the value is vertical, zero-point energy. A member may never have been made. Each ion has the lowest form that any start reached. Other isomers weren't searched for, and may lie lower. The check that follows covers only the members that are marked as within it. On 36 measured adiabatic electron affinities of transition metals' compounds (mostly oxides and carbonyls, with only two halides), ωB97M-V is off by a mean of 0.20 eV (9.8%), which passes the limit of 12% that was set beforehand, as do its trends."], "members": [{"member": "TiCp(NH2)3 (X = Cp)", "ωB97M-V": 0.45, "PBE0-D3(BJ)": 0.25, "r²SCAN-D4": 0.07, "B2GP-PLYP-D3(BJ)": 0.1}, {"member": "TiCl(NH2)3 (X = Cl)", "ωB97M-V": 0.97, "PBE0-D3(BJ)": 0.77, "r²SCAN-D4": 0.47, "B2GP-PLYP-D3(BJ)": 0.69, "CCSD(T)": 0.74}, {"member": "Ti(NH2)4 (X = NH2, amido)", "ωB97M-V": 0.3, "PBE0-D3(BJ)": 0.11, "r²SCAN-D4": -0.14, "B2GP-PLYP-D3(BJ)": 0.08, "CCSD(T)": 0.13}, {"member": "Ti(NH2)3(NMe2) (X = NMe2, dimethylamido)", "ωB97M-V": 0.36, "PBE0-D3(BJ)": 0.18, "r²SCAN-D4": -0.08, "B2GP-PLYP-D3(BJ)": 0.07, "CCSD(T)": 0.13}], "agreement": {"margin": 0.05, "all methods": {"on_each_member's_sign": {"agree": 2, "disagree": 2}, "on_each_pair's_order": {"agree": 3, "disagree": 0, "too_close_to_tell": 3}}, "PBE0-D3(BJ) against ωB97M-V": {"on_each_member's_sign": {"agree": 4, "disagree": 0}, "on_each_pair's_order": {"agree": 6, "disagree": 0}, "mean_difference": -0.193, "mean_absolute_difference_as_percent_of_the_mean_size": 37.0, "mean_absolute_difference_in_changes_between_members_as_percent_of_their_mean_size": 3.3}, "r²SCAN-D4 against ωB97M-V": {"on_each_member's_sign": {"agree": 2, "disagree": 2}, "on_each_pair's_order": {"agree": 6, "disagree": 0}, "mean_difference": -0.44, "mean_absolute_difference_as_percent_of_the_mean_size": 84.6, "mean_absolute_difference_in_changes_between_members_as_percent_of_their_mean_size": 17.1}, "B2GP-PLYP-D3(BJ) against ωB97M-V": {"on_each_member's_sign": {"agree": 4, "disagree": 0}, "on_each_pair's_order": {"agree": 3, "disagree": 0, "too_close_to_tell": 3}, "mean_difference": -0.285, "mean_absolute_difference_as_percent_of_the_mean_size": 54.8, "mean_absolute_difference_in_changes_between_members_as_percent_of_their_mean_size": 19.0}, "CCSD(T) against ωB97M-V": {"on_each_member's_sign": {"agree": 3, "disagree": 0}, "on_each_pair's_order": {"agree": 2, "disagree": 0, "too_close_to_tell": 1}, "mean_difference": -0.21, "mean_absolute_difference_as_percent_of_the_mean_size": 38.7, "mean_absolute_difference_in_changes_between_members_as_percent_of_their_mean_size": 9.0}}}, {"quantity": "the peak of the total cross section for ionisation by electrons, in Å²", "methods_and_checks": ["The binary-encounter-Bethe (BEB) model, on PySCF's Hartree–Fock orbitals with its threshold moved to DFT's ionisation energy, or on G₀W₀'s levels from ωB97X-D3(BJ). Both have core potentials beyond Ne. On 1 measured peak cross section of a transition metal's compound, BEB on Hartree–Fock's levels is off by 0.30 Å² (2.0%), but that is too few to judge."], "members": [{"member": "TiCp(NH2)3 (X = Cp)", "BEB on Hartree–Fock's levels": 22.0, "BEB on G₀W₀'s levels": 25.7}, {"member": "TiCl(NH2)3 (X = Cl)", "BEB on Hartree–Fock's levels": 14.1, "BEB on G₀W₀'s levels": 16.3}, {"member": "Ti(NH2)4 (X = NH2, amido)", "BEB on Hartree–Fock's levels": 14.4, "BEB on G₀W₀'s levels": 16.3}, {"member": "Ti(NH2)3(NMe2) (X = NMe2, dimethylamido)", "BEB on Hartree–Fock's levels": 19.2, "BEB on G₀W₀'s levels": 22.2}], "agreement": {"BEB on G₀W₀'s levels against BEB on Hartree–Fock's levels": {"on_each_member's_sign": {"agree": 4, "disagree": 0}, "on_each_pair's_order": {"agree": 5, "disagree": 0, "too_close_to_tell": 1}, "mean_difference": 2.7, "mean_absolute_difference_as_percent_of_the_mean_size": 15.5, "mean_absolute_difference_in_changes_between_members_as_percent_of_their_mean_size": 21.8}}}, {"quantity": "the mean static electronic polarisability, in Å³", "methods_and_checks": ["ωB97M-V without its VV10 term, in PySCF, with all electrons in x2c-TZVPPall and diffuse functions. The polarisability is the electronic part alone, from the dipole in small static fields. The check that follows covers only the members that are marked as within it. On 16 measured polarisabilities (of hydrides, halides, three metallocenes and OsO4), ωB97M-V is off by a mean of 0.31 Å³ (3.6%), which passes the limit of 6% that was set beforehand, as do its trends."], "members": [{"member": "TiCp(NH2)3 (X = Cp)", "ωB97M-V": 17.6}, {"member": "TiCl(NH2)3 (X = Cl)", "ωB97M-V": 12.1}, {"member": "Ti(NH2)4 (X = NH2, amido)", "ωB97M-V": 11.7}, {"member": "Ti(NH2)3(NMe2) (X = NMe2, dimethylamido)", "ωB97M-V": 15.7}]}]}